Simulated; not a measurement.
{"formula": "C15H15N5O4", "space_group": "P-1", "property": "electric field gradients and quadrupole couplings", "method": {"name": "r²SCAN+rVV10", "program": "dft", "known_error": "In our tests on 74 crystals, 83 quadrupole couplings of various elements lay typically 10% from the measured ones, and within 25% four times in five, though small ones can be far off."}, "notes": ["The gradients are for atoms at rest. Vzz is the tensor's principal value of largest size. A coupling is the size of eQVzz/h, for the isotope's tabulated quadrupole moment Q (Stone, IAEA, INDC(NDS)-0833, 2021). A site's number counts its element's sites in the structure's order.", "Our tests had no ²H, and no ¹⁴N in a molecule. Where water or a CH₃, NH₃ or NH₄ group turns, a measured coupling is an average, and can be far smaller."], "caution": "The crystal's structure or ground state is in some doubt; see the notes after the results.", "values": {"sites": {"C1": {"Vzz_1e21_V_per_m2": 4.85, "asymmetry": 0.07}, "C2": {"Vzz_1e21_V_per_m2": 2.01, "asymmetry": 0.36}, "C3": {"Vzz_1e21_V_per_m2": -3.52, "asymmetry": 0.03}, "C4": {"Vzz_1e21_V_per_m2": 3.66, "asymmetry": 0.07}, "C5": {"Vzz_1e21_V_per_m2": 2.52, "asymmetry": 0.14}, "C6": {"Vzz_1e21_V_per_m2": 3.0, "asymmetry": 0.22}, "C7": {"Vzz_1e21_V_per_m2": -1.78, "asymmetry": 0.21}, "C8": {"Vzz_1e21_V_per_m2": 4.66, "asymmetry": 0.08}, "C9": {"Vzz_1e21_V_per_m2": -3.14, "asymmetry": 0.16}, "C10": {"Vzz_1e21_V_per_m2": 1.69, "asymmetry": 0.79}, "C11": {"Vzz_1e21_V_per_m2": 1.85, "asymmetry": 0.35}, "C12": {"Vzz_1e21_V_per_m2": -2.4, "asymmetry": 0.49}, "C13": {"Vzz_1e21_V_per_m2": 3.08, "asymmetry": 0.08}, "C14": {"Vzz_1e21_V_per_m2": 2.8, "asymmetry": 0.33}, "C15": {"Vzz_1e21_V_per_m2": 2.53, "asymmetry": 0.06}, "H1": {"Vzz_1e21_V_per_m2": 2.7, "asymmetry": 0.08, "isotope": "2H", "quadrupole_coupling_size_MHz": 0.186, "highest_NQR_line_MHz": 0.144}, "H2": {"Vzz_1e21_V_per_m2": 2.74, "asymmetry": 0.09, "isotope": "2H", "quadrupole_coupling_size_MHz": 0.189, "highest_NQR_line_MHz": 0.146}, "H3": {"Vzz_1e21_V_per_m2": 2.68, "asymmetry": 0.08, "isotope": "2H", "quadrupole_coupling_size_MHz": 0.185, "highest_NQR_line_MHz": 0.143}, "H4": {"Vzz_1e21_V_per_m2": 2.64, "asymmetry": 0.07, "isotope": "2H", "quadrupole_coupling_size_MHz": 0.182, "highest_NQR_line_MHz": 0.14}, "H5": {"Vzz_1e21_V_per_m2": 2.92, "asymmetry": 0.09, "isotope": "2H", "quadrupole_coupling_size_MHz": 0.201, "highest_NQR_line_MHz": 0.156}, "H6": {"Vzz_1e21_V_per_m2": 2.76, "asymmetry": 0.05, "isotope": "2H", "quadrupole_coupling_size_MHz": 0.191, "highest_NQR_line_MHz": 0.145}, "H7": {"Vzz_1e21_V_per_m2": 2.92, "asymmetry": 0.08, "isotope": "2H", "quadrupole_coupling_size_MHz": 0.202, "highest_NQR_line_MHz": 0.155}, "H8": {"Vzz_1e21_V_per_m2": 2.84, "asymmetry": 0.08, "isotope": "2H", "quadrupole_coupling_size_MHz": 0.196, "highest_NQR_line_MHz": 0.151}, "H9": {"Vzz_1e21_V_per_m2": 2.67, "asymmetry": 0.17, "isotope": "2H", "quadrupole_coupling_size_MHz": 0.184, "highest_NQR_line_MHz": 0.146}, "H10": {"Vzz_1e21_V_per_m2": 2.86, "asymmetry": 0.05, "isotope": "2H", "quadrupole_coupling_size_MHz": 0.198, "highest_NQR_line_MHz": 0.151}, "H11": {"Vzz_1e21_V_per_m2": 2.98, "asymmetry": 0.09, "isotope": "2H", "quadrupole_coupling_size_MHz": 0.206, "highest_NQR_line_MHz": 0.159}, "H12": {"Vzz_1e21_V_per_m2": 2.69, "asymmetry": 0.07, "isotope": "2H", "quadrupole_coupling_size_MHz": 0.186, "highest_NQR_line_MHz": 0.143}, "H13": {"Vzz_1e21_V_per_m2": 2.8, "asymmetry": 0.07, "isotope": "2H", "quadrupole_coupling_size_MHz": 0.194, "highest_NQR_line_MHz": 0.149}, "H14": {"Vzz_1e21_V_per_m2": 2.86, "asymmetry": 0.05, "isotope": "2H", "quadrupole_coupling_size_MHz": 0.198, "highest_NQR_line_MHz": 0.15}, "H15": {"Vzz_1e21_V_per_m2": 2.86, "asymmetry": 0.06, "isotope": "2H", "quadrupole_coupling_size_MHz": 0.197, "highest_NQR_line_MHz": 0.151}, "O1": {"Vzz_1e21_V_per_m2": 17.2, "asymmetry": 0.62, "isotope": "17O", "quadrupole_coupling_size_MHz": 10.7, "highest_NQR_line_MHz": 3.0}, "O2": {"Vzz_1e21_V_per_m2": 17.0, "asymmetry": 0.58, "isotope": "17O", "quadrupole_coupling_size_MHz": 10.5, "highest_NQR_line_MHz": 2.99}, "O3": {"Vzz_1e21_V_per_m2": -21.9, "asymmetry": 0.74, "isotope": "17O", "quadrupole_coupling_size_MHz": 13.6, "highest_NQR_line_MHz": 3.75}, "O4": {"Vzz_1e21_V_per_m2": -22.0, "asymmetry": 0.74, "isotope": "17O", "quadrupole_coupling_size_MHz": 13.6, "highest_NQR_line_MHz": 3.76}, "N1": {"Vzz_1e21_V_per_m2": -10.1, "asymmetry": 0.07, "Vzz_axis": "at 63° to its shortest bond (to N)", "isotope": "14N", "quadrupole_coupling_size_MHz": 5.0, "highest_NQR_line_MHz": 3.84}, "N2": {"Vzz_1e21_V_per_m2": -10.5, "asymmetry": 0.03, "Vzz_axis": "at 59° to its shortest bond (to N)", "isotope": "14N", "quadrupole_coupling_size_MHz": 5.18, "highest_NQR_line_MHz": 3.93}, "N3": {"Vzz_1e21_V_per_m2": 5.71, "asymmetry": 0.75, "Vzz_axis": "at 76° to the line to its nearest atom, an H", "isotope": "14N", "quadrupole_coupling_size_MHz": 2.82, "highest_NQR_line_MHz": 2.65}, "N4": {"Vzz_1e21_V_per_m2": -1.98, "asymmetry": 0.5, "Vzz_axis": "along c", "isotope": "14N", "quadrupole_coupling_size_MHz": 0.976, "highest_NQR_line_MHz": 0.854}, "N5": {"Vzz_1e21_V_per_m2": -11.3, "asymmetry": 0.12, "Vzz_axis": "at 69° to its shortest bond (to N)", "isotope": "14N", "quadrupole_coupling_size_MHz": 5.61, "highest_NQR_line_MHz": 4.37}}}, "structure": {"cell": {"a": 6.948, "b": 10.84, "c": 11.213, "alpha": 118.82, "beta": 88.94, "gamma": 107.31}, "sites": [["C", "2i", 0.0598, 0.2782, 0.504], ["C", "2i", 0.2241, 0.7178, 0.1218], ["C", "2i", 0.2241, 0.85, 0.129], ["C", "2i", 0.2297, 0.5981, 0.997], ["C", "2i", 0.2342, 0.6079, 0.8772], ["C", "2i", 0.2366, 0.7385, 0.883], ["C", "2i", 0.2323, 0.8614, 0.0082], ["C", "2i", 0.2094, 0.9595, 0.3674], ["C", "2i", 0.23, 0.414, 0.3967], ["C", "2i", 0.2541, 0.1377, 0.9287], ["C", "2i", 0.2849, 0.5498, 0.5194], ["C", "2i", 0.2871, 0.4112, 0.2743], ["C", "2i", 0.3882, 0.6816, 0.5203], ["C", "2i", 0.3885, 0.5438, 0.2758], ["C", "2i", 0.4368, 0.6787, 0.3981], ["H", "2i", 0.0159, 0.6395, 0.4412], ["H", "2i", 0.0493, 0.8328, 0.5338], ["H", "2i", 0.0729, 0.8698, 0.3553], ["H", "2i", 0.19, 0.2982, 0.5719], ["H", "2i", 0.2172, 0.707, 0.2128], ["H", "2i", 0.2275, 0.4951, 0.9916], ["H", "2i", 0.2363, 0.5121, 0.7808], ["H", "2i", 0.2033, 0.0655, 0.4491], ["H", "2i", 0.2169, 0.1758, 0.1598], ["H", "2i", 0.2383, 0.7506, 0.7925], ["H", "2i", 0.2469, 0.5521, 0.6141], ["H", "2i", 0.3461, 0.9407, 0.3914], ["H", "2i", 0.4285, 0.7869, 0.6166], ["H", "2i", 0.4335, 0.5393, 0.1813], ["H", "2i", 0.5172, 0.7804, 0.397], ["O", "2i", 0.1236, 0.2811, 0.3834], ["O", "2i", 0.2158, 0.9703, 0.2454], ["O", "2i", 0.247, 0.2548, 0.8035], ["O", "2i", 0.2972, 0.0414, 0.6996], ["N", "2i", 0.2288, 0.9948, 0.0218], ["N", "2i", 0.2521, 0.0052, 0.9128], ["N", "2i", 0.2449, 0.2728, 0.1556], ["N", "2i", 0.2672, 0.1452, 0.8024], ["N", "2i", 0.2614, 0.2653, 0.0369]], "relaxed_in": "r²SCAN+rVV10", "starting_structure": "a measured one from the Crystallography Open Database"}, "ground_state": {"method": "r²SCAN+rVV10", "program": "dft", "energy_above_hull_meV_per_atom": 390, "magnetic_order": "none"}, "notes_on_the_results": {"notes": ["By Löwdin's projections, N1's p orbital along the axis of Vzz holds 1.53 electrons, and the two across it 1.10 each on average; N2's p orbital along the axis of Vzz holds 1.56 electrons, and the two across it 1.08 each on average; N5's p orbital along the axis of Vzz holds 1.59 electrons, and the two across it 1.07 each on average. These counts move charge from anions to cations, so they compare only between sites with like neighbours, and to about 0.03 electron. In our tests such counts followed large changes of a gradient, but not always those of about 10%.", "The remaining notes are on the crystal's structure and ground state.", "Its volume ends 5% smaller than in the measured structure from which it began. The calculation leaves out thermal and zero-point expansion.", "In our tests on crystals of molecules, so narrow a gap in r²SCAN+rVV10 was typically 25 to 40% narrower than HSE06's, which may itself be too narrow."]}, "run_times": {"this_property": ["r²SCAN+rVV10 single point with electric field gradients (78 atoms, 72 k-points): 58 s on 16 vCPUs (Intel Xeon).", "r²SCAN+rVV10 single point (78 atoms, 72 k-points): 74 s on 16 vCPUs (Intel Xeon).", "Together these used 35 vCPU-minutes."]}}